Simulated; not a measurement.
{"formula": "Li2MnF5", "space_group": "C2/c", "property": "phonon spectrum", "method": {"name": "harmonic phonons by finite displacements in r²SCAN+U", "program": "The DFT code for the forces and phonopy 4.13 for the interpolation, with our own scripts for the force constants and sums", "known_error": "In our tests of r²SCAN on magnetic insulators, mostly with a U, the highest optical frequency at Γ, without any longitudinal shift, was typically 1% from the measured one and at worst 35% (17 crystals), and the entropy, which lacks the spins' part, up to 22% too low (4)."}, "notes": ["The force constants are from frozen waves at 12 distinct wavevectors, on a superlattice that is at least 11 Å across.", "Its magnetic state has less symmetry than its space group, as has any distortion that comes with it, which can split modes, and where it makes two kinds of one named point, the softer is listed.", "The LO–TO splitting is from Born charges and ε∞ found by perturbation theory with PBEsol+U, on the crystal as relaxed in PBEsol+U, with a U of 3.9 eV on Mn, so the longitudinal modes and the highest frequency are less sure than the rest.", "The optical frequencies at Γ are without the shift of the longitudinal modes.", "The sums over the modes are given whether or not the crystal survives to each temperature, and leave out anharmonicity, thermal expansion and the spins' part.", "An instability between the calculated wavevectors could be missed, as could a weak one to a uniform strain.", "The Debye temperature is that of a Debye spectrum with the same mean frequency, and can lie far from the usual one, which rests on the sound waves.", "The dispersion's lines are in the reciprocal axes of the conventional cell, and run from Γ up to the wave that doubles the primitive cell. A point with * is interpolated, which is least sure for the lowest branches, and can make a real mode imaginary. At ζ = 0 the longitudinal modes have their shift for that direction. The moments make some equivalent directions unlike. Each line is only one of those, and its indices don't say which.", "Wavevectors q are in the reciprocal axes of the conventional cell.", "The remaining notes are on the crystal's structure and ground state.", "In our tests on five chlorides and bromides, the gap in r²SCAN with a U was up to 1.5 eV too narrow. We have tested no fluoride, whose gap may be several eV too narrow.", "r²SCAN+U can choose the wrong magnetic order, or give one to a crystal that really has none."], "values": {"has_imaginary_modes": false, "highest_frequency_cm-1": 686, "optical_frequencies_at_gamma_cm-1": [100, 104, 124, 135, 147, 158, 172, 182, 187, 188, 188, 208, 211, 223, 224, 229, 236, 258, 265, 274, 275, 284, 301, 303, 313, 323, 347, 359, 362, 379, 381, 389, 410, 414, 417, 425, 447, 454, 470, 547, 561, 561, 570, 589, 603], "highest_longitudinal_frequency_at_gamma_cm-1": 686, "frequencies_at_zone_boundary_cm-1": {"q = (1, 0, 0)": [62, 77, 95, 104, 107, 119, 130, 141, 156, 161, 186, 188, 193, 195, 200, 214, 225, 226, 232, 236, 253, 274, 277, 288, 292, 295, 295, 305, 309, 345, 347, 362, 366, 384, 397, 412, 415, 415, 439, 451, 454, 495, 549, 563, 583, 600, 611, 655], "q = (0, 0, 1/2)": [68, 68, 78, 78, 121, 121, 132, 132, 149, 149, 173, 173, 193, 193, 213, 213, 231, 231, 257, 257, 266, 266, 277, 277, 313, 313, 320, 320, 327, 327, 360, 360, 398, 398, 402, 402, 414, 414, 441, 441, 481, 481, 555, 555, 576, 576, 618, 618], "q = (1, 0, 1/2)": [82, 82, 89, 89, 129, 129, 137, 137, 158, 159, 180, 180, 188, 188, 212, 212, 223, 223, 249, 249, 269, 269, 280, 280, 286, 286, 306, 306, 322, 322, 354, 354, 380, 380, 401, 402, 409, 409, 436, 436, 485, 485, 564, 564, 583, 583, 638, 638], "q = (1/2, 1/2, 0)": [83, 86, 103, 106, 122, 126, 139, 147, 150, 154, 156, 181, 187, 193, 195, 207, 210, 219, 234, 250, 258, 268, 272, 277, 280, 286, 301, 306, 311, 333, 350, 364, 379, 383, 387, 410, 424, 427, 441, 459, 466, 494, 560, 582, 586, 591, 599, 649], "q = (1/2, 1/2, 1/2)": [91, 95, 109, 115, 123, 127, 134, 135, 146, 158, 158, 164, 190, 205, 209, 211, 216, 221, 227, 240, 252, 272, 278, 280, 285, 288, 298, 303, 314, 323, 357, 372, 372, 378, 388, 411, 414, 422, 451, 454, 467, 485, 563, 574, 584, 598, 622, 624]}, "dispersion_cm-1": {"(ζ, 0, 0)": {"ζ = 0": [0, 0, 0, 100, 104, 124, 136, 147, 157, 172, 187, 187, 188, 188, 208, 211, 223, 224, 229, 236, 258, 274, 275, 284, 285, 301, 313, 314, 323, 347, 359, 363, 379, 385, 389, 410, 414, 425, 447, 453, 454, 470, 547, 561, 568, 589, 603, 686], "ζ = 1/2*": [42, 48, 81, 97, 114, 115, 136, 150, 154, 165, 167, 185, 191, 194, 205, 217, 218, 225, 231, 250, 262, 267, 273, 281, 290, 303, 307, 312, 314, 337, 356, 359, 374, 386, 402, 412, 415, 418, 425, 450, 462, 493, 555, 565, 566, 591, 602, 676], "ζ = 1": [62, 77, 95, 104, 107, 119, 130, 141, 156, 161, 186, 188, 193, 195, 200, 214, 225, 226, 232, 236, 253, 274, 277, 288, 292, 295, 295, 305, 309, 345, 347, 362, 366, 384, 397, 412, 415, 415, 439, 451, 454, 495, 549, 563, 583, 600, 611, 655]}, "(0, ζ, 0)": {"ζ = 0": [0, 0, 0, 102, 104, 124, 135, 147, 158, 172, 182, 187, 188, 195, 207, 211, 224, 224, 229, 236, 265, 270, 275, 282, 284, 301, 303, 313, 330, 359, 362, 371, 379, 381, 389, 410, 414, 417, 446, 454, 470, 515, 547, 561, 561, 570, 599, 673], "ζ = 1/2*": [83, 83, 105, 107, 123, 128, 141, 142, 148, 152, 163, 175, 191, 192, 197, 203, 211, 214, 237, 248, 257, 260, 270, 277, 283, 291, 301, 308, 323, 335, 354, 361, 372, 384, 386, 405, 429, 434, 445, 445, 478, 481, 557, 570, 596, 599, 602, 645], "ζ = 1": [62, 77, 95, 104, 107, 119, 130, 141, 156, 161, 186, 188, 193, 195, 200, 214, 225, 226, 232, 236, 253, 274, 277, 288, 292, 295, 295, 305, 309, 345, 347, 362, 366, 384, 397, 412, 415, 415, 439, 451, 454, 495, 549, 563, 583, 600, 611, 655]}, "(0, 0, ζ)": {"ζ = 0": [0, 0, 0, 100, 104, 124, 135, 147, 157, 172, 187, 188, 188, 197, 208, 214, 223, 229, 236, 258, 259, 274, 275, 284, 301, 302, 313, 322, 323, 347, 359, 369, 379, 389, 406, 410, 414, 425, 447, 454, 470, 478, 547, 561, 562, 589, 603, 624], "ζ = 1/4*": [36, 38, 66, 91, 113, 113, 134, 145, 157, 158, 176, 183, 190, 199, 208, 218, 221, 236, 243, 256, 259, 271, 276, 285, 301, 307, 319, 322, 323, 339, 359, 365, 386, 392, 403, 408, 414, 422, 441, 448, 475, 481, 550, 559, 566, 586, 609, 623], "ζ = 1/2": [68, 68, 78, 78, 121, 121, 132, 132, 149, 149, 173, 173, 193, 193, 213, 213, 231, 231, 257, 257, 266, 266, 277, 277, 313, 313, 320, 320, 327, 327, 360, 360, 398, 398, 402, 402, 414, 414, 441, 441, 481, 481, 555, 555, 576, 576, 618, 618]}}, "density_of_states": {"bin_width_cm-1": 40, "percent_of_modes": [0, 2, 8, 10, 8, 10, 9, 11, 6, 8, 8, 5, 2, 2, 6, 3, 1, 0]}, "mean_frequency_cm-1": 306, "mean_frequency_by_element_cm-1": {"Li": 341, "Mn": 304, "F": 292}, "debye_temperature_of_the_mean_frequency_K": 587, "widest_gap_cm-1": 32, "branch_groups": [{"branches": 42, "range_cm-1": [0, 515], "kinetic_energy_percent": {"F": 62, "Li": 27, "Mn": 10}}, {"branches": 6, "range_cm-1": [547, 686], "kinetic_energy_percent": {"F": 64, "Mn": 27}}], "zero_point_energy_meV_per_atom": 56.9, "vibrational_free_energy_meV_per_atom": {"50 K": 57, "100 K": 55, "200 K": 45, "298 K": 27, "600 K": -66, "1000 K": -247}, "vibrational_entropy_J_per_K_mol_atoms": {"50 K": 1.2, "100 K": 5.0, "200 K": 13.9, "298 K": 21.4, "600 K": 37.0, "1000 K": 49.3}, "isochoric_heat_capacity_J_per_K_mol_atoms": {"50 K": 2.9, "100 K": 8.8, "200 K": 16.8, "298 K": 20.4, "600 K": 23.6, "1000 K": 24.4}, "isochoric_specific_heat_at_298_K_J_per_g_K": 0.996, "mean_on_site_force_constant_N_per_m": {"Li": 54, "Mn": 431, "F": 121}, "rms_displacement_along_one_axis_at_298_K_Å": {"Li": 0.14, "Mn": 0.087, "F": 0.114}, "rms_displacement_along_one_axis_at_0_K_Å": {"Li": 0.093, "Mn": 0.042, "F": 0.065}, "rms_displacement_by_axis_at_298_K_Å": {"Li": {"a": 0.123, "b": 0.121, "c": 0.167}, "Mn": {"a": 0.095, "b": 0.081, "c": 0.083}, "F": {"a": 0.117, "b": 0.105, "c": 0.118}}}, "structure": {"cell": {"a": 9.902, "b": 4.968, "c": 7.365, "beta": 112.19}, "sites": [["Li", "8f", 0.1334, 0.4908, 0.238], ["Mn", "4a", 0, 0, 0], ["F", "4e", 0, 0.7842, 0.25], ["F", "8f", 0.0852, 0.3123, 0.4531], ["F", "8f", 0.1804, 0.1485, 0.148]], "relaxed_in": "r²SCAN+U (U = 1.7 eV on Mn)", "starting_structure": "a measured one from the Crystallography Open Database"}, "ground_state": {"method": "r²SCAN+U", "program": "dft", "energy_above_hull_meV_per_atom": 0, "magnetic_order": "antiferromagnetic"}, "notes_on_the_results": {"notes": ["The zone's boundary is listed only where a wave doubles the cell. The softest mode there has 51% of its kinetic energy on F and 42% on Mn, and moves the atoms mostly along c.", "The forces are those of its calculated antiferromagnetic order at 0 K."]}, "run_times": {"this_property": ["r²SCAN+U single point, 331 runs (spin-polarised): from 30 s (32 atoms, 96 k-points) to 5.0 min (64 atoms, 48 k-points) on 16 vCPUs, summing to 12 h.", "PBEsol+U single point, 3 runs (32 atoms, spin-polarised): from 8 s (30 k-points) to 21 s (120 k-points) on 16 vCPUs (AMD EPYC), summing to 38 s.", "PBEsol+U search for the lowest filling of the orbitals (32 atoms, 8 k-points, spin-polarised, light settings): 10 s on 4 vCPUs (AMD EPYC).", "PBEsol+U relaxation (32 atoms, 30 k-points, spin-polarised, 6 steps): 15 s on 16 vCPUs (AMD EPYC).", "PBEsol+U single point with band energies, 2 runs (32 atoms, 120 k-points, spin-polarised): 26 s (bands at 53 k-points) and 31 s (bands at 114 k-points) on 16 vCPUs (AMD EPYC).", "PBEsol+U DFPT permittivity and Born charges with their ground state (32 atoms, 60 k-points, further k-points of its own for the field's response, spin-polarised): 50 s on 16 vCPUs (AMD EPYC).", "phonopy, phonon spectrum and thermal properties from given force constants (16 atoms): 11 s on 4 vCPUs (AMD EPYC).", "phonopy, phonon density of states from given force constants (16 atoms): 6 s on 4 vCPUs (AMD EPYC).", "phonopy, phonon dispersion from given force constants (16 atoms): 2 s on 4 vCPUs (AMD EPYC).", "Together these used 189 vCPU-hours."]}}